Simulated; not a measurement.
{"material": "amorphous Si₈₄Al₁₀Mg₆ oxide", "nominal_atomic_percent": {"Al": 3.46, "Mg": 2.08, "O": 65.4, "Si": 29.07}, "how_its_cells_were_made": "The learned potential PET-MAD-S 1.6 cooled 6 melts of about 101 atoms (starting temperature 4000 to 4500 K) at 89 to 99 K/ps, with its pressure corrected to DFT's, to 45% of their starting temperature, and then to 300 K in a few ps. VASP, in r²SCAN+rVV10 without spin, then relaxed each glass's atoms and volume at 0 K. Springs kept the hot anions from pairing. So fast a quench leaves more disorder than a real glass has, and the composition may really crystallise or unmix.", "cells": 6, "density": {"method": "The volume that VASP's r²SCAN+rVV10 gave after the learned potential's quench.", "known_error": "It was 4% from the measured density (root mean square) in 45 oxide glasses and dense films.", "g_per_cm3": 2.29}, "thermal_conductivity": {"method": "Calculated by the harmonic theory of Allen and Feldman, in r²SCAN+rVV10 without spin, by our plane-wave PAW DFT code. That relaxed each cell's atoms again at its volume, to 0.003 eV/Å, and found its force constants by perturbation theory, at 500 eV and Γ. They were interpolated to 4×4×4 wavevectors, with the long-ranged forces of the Born charges. A mode's diffusivity sums its couplings to the others by the heat flux, and we gave that sum's delta function a Gaussian's standard deviation of 1.5 meV, which is four spacings of the lower half of the modes. The modes have Bose–Einstein statistics, and the structure is frozen at every temperature. Anharmonicity, the long free paths of sound waves, any electrons' heat and a film's interfaces are left out.", "known_error": "It usually reads low, and it failed its check on films. For about 55 bulk oxide glasses at room temperature, it gave a median 0.8 of the measured value, and 0.65 to 1.1 for eight in ten. About a quarter of those were measured as diffusivities, which we multiplied by our own heat capacities. For 19 oxide and nitride films the median was 0.8 too, but that range was 0.5 to 1.6, and it predicted the changes between one laboratory's films no better than assuming none. In–Zn and In–Ga–Zn oxides read 0.45 to 0.75, and no oxide of Hf or Zr could be checked. Other temperatures are nearly unchecked, and the cold values can be much lower still, as Si₃N₄'s was at 100 K.", "numerical_tests": "In tests on three to fourteen oxide cells each, other k-points, a higher cutoff or HSE06 moved the value at 300 K by under 2%. Twice the atoms moved Al₂O₃'s by 2%, and SiO₂'s by −1 ± 8%. VASP's force constants, with our own sum, agreed within 3% in two cells.", "cautions": ["Some of these results are doubtful; see the notes after them."], "at_300_k_w_per_m_k": 0.953, "its_standard_error_over_the_cells": 0.03, "by_cell_at_300_k_w_per_m_k": {"1": 0.881, "2": 0.918, "3": 0.886, "4": 1.05, "5": 0.961, "6": 1.02}, "thermal_diffusivity_at_300_k_mm2_per_s": 0.556, "by_temperature_w_per_m_k": {"100 K": 0.473, "150 K": 0.66, "200 K": 0.789, "250 K": 0.883, "300 K": 0.953, "400 K": 1.05, "500 K": 1.11, "600 K": 1.15}, "notes_on_the_results": {"cautions": ["In cell 5, some interpolated modes away from Γ are imaginary, and are left out."]}}, "minimum_thermal_conductivity": {"method": "Cahill and Pohl's formula, for comparison, with the speeds of sound from Voigt's averages of VASP's r²SCAN+rVV10 elastic constants. For those a learned potential proposed how the ions follow a strain.", "known_error": "For about 75 oxides and nitrides, the value at 300 K was a median 1.0 times the measured one, and 0.7 to 1.6 for eight in ten. Such cells' Young's moduli average about a fifth under the measured ones, so the speeds are probably a tenth low.", "longitudinal_and_transverse_speeds_km_per_s": [5.96, 3.53], "at_300_k_w_per_m_k": 1.0, "at_high_temperature_w_per_m_k": 1.2}, "thermodynamics": {"method": "Our harmonic sums over the same r²SCAN+rVV10 modes of our DFT code, at constant volume.", "known_error": "They weren't checked against measurements. They leave out anharmonicity, expansion, the glass transition and the configurational entropy.", "heat_capacity_j_per_g_k": {"100 K": 0.265, "150 K": 0.418, "200 K": 0.548, "250 K": 0.656, "300 K": 0.747, "400 K": 0.885, "500 K": 0.979, "600 K": 1.04}, "vibrational_entropy_at_300_k_j_per_k_and_mole_of_atoms": 14.2, "zero_point_energy_mev_per_atom": 102.0}, "vibrations": {"method": "Our sums over the same harmonic r²SCAN+rVV10 modes and Allen–Feldman diffusivities of our DFT code, with the cells pooled. A participation ratio is 1 where all atoms share a mode's energy equally.", "known_error": "They weren't checked against measurements. In four cells of various glasses, VASP's wavenumbers agreed within about 5 cm⁻¹ (root mean square). So small a cell describes the lowest band poorly, and overstates a localised mode's participation ratio.", "columns": ["per cent of the modes", "their mean diffusivity in mm²/s", "per cent of the conductivity at 300 K", "their mean participation ratio at Γ", "per cent of the infrared intensity at Γ, by the Born charges of every cell"], "by_wavenumber_per_cm": {"0 to 100": [5.9, 0.993, 17.4, 0.49, 0.1], "100 to 200": [11.4, 0.849, 27.8, 0.5, 0.5], "200 to 300": [12.5, 0.633, 21.0, 0.47, 1.4], "300 to 400": [13.3, 0.473, 15.0, 0.49, 4.2], "400 to 500": [11.7, 0.335, 8.2, 0.46, 11.1], "500 to 600": [6.0, 0.293, 3.0, 0.37, 3.8], "600 to 700": [5.3, 0.381, 2.8, 0.35, 3.3], "700 to 800": [7.0, 0.29, 2.3, 0.3, 5.4], "800 to 900": [5.9, 0.152, 0.8, 0.22, 5.8], "900 to 1000": [3.4, 0.071, 0.2, 0.08, 12.5], "1000 to 1100": [7.9, 0.163, 0.6, 0.17, 33.6], "1100 to 1200": [7.1, 0.271, 0.7, 0.2, 15.2], "1200 to 1300": [2.5, 0.24, 0.2, 0.1, 3.2]}}, "dielectric_response": {"method": "Perturbation theory in r²SCAN+rVV10 by our DFT code, on a shifted 2×2×2 mesh, with the ions' part from the harmonic modes at Γ. One soft mode can dominate that part in a cell, so these are medians over every cell.", "known_error": "These weren't themselves checked against measurements. In 356 oxide cells both constants were a median 2% above those of a method in VASP, whose static constant erred by about 25% against measured oxides. That one was 1.6 to 1.8 times too high for five of nine films with much La or Zr, and only 0.4 to 0.6 of the four highest measured constants, those of Nb₂O₅, SrTa₂O₆, LaLuO₃ and a bismuth borate.", "electronic_dielectric_constant": 2.2, "static_dielectric_constant": 4.31, "mean_born_charges_e": {"Al": 2.65, "Mg": 1.99, "O": -1.62, "Si": 3.18}}, "run_times": ["r²SCAN+rVV10 relaxation, perturbation theory with a field and Allen–Feldman sums in our DFT code, 6 runs (99 to 101 atoms): 375 to 461 s each on 16 vCPUs (AMD EPYC)."]}